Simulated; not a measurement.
{"material": "amorphous SiO₂/largely crystalline HfO₂ with an oxide layer of Cs, at 3.6×10¹⁴ cations/cm²", "family": "thinner and thicker dipole layers between amorphous silica and largely crystalline hafnia", "design": {"dopant": "Cs", "codopant": null, "share": 50, "cations": 4}, "added_cations_1e14_per_cm2": {"Cs": 3.63}, "method": "Learned potentials made this structure. NEP89 quenched the two films, and PET-MAD relaxed them, and then, with every mass set to 25 u, melted the middle of the stack at 5000 K, held it at 3200 K for 4.5 ps, cooled it to 1400 K in 9 ps and then to 100 K, and relaxed it. r²SCAN at 500 eV (PAW, Γ point, dipole correction) then relaxed it for up to 12 steps, towards 0.12 eV/Å. Atoms tagged 0 stayed where the potentials put them, and those tagged 2 moved as one body. The undoped stacks' and crystalline oxides' values were calculated beforehand in the DFT code, with the same PAW files. A threshold shift is the vacuum step of a blank, which is the same stack with a layer of HfO₂, less this stack's. The blank's layer has as many cations as this one. What HSE06 adds to the blank is taken from a blank with eight. No cell was tested for whether bonds still join the silica to the hafnia.", "check_against_measurements": "At this dose the method failed its check. With La, Al and Y, mean shifts from the blank were 0.165 V off, where predicting no shift gives 0.166, though the three came out in the measured order. From the stack with no layer, which wasn't the check's zero, they were 0.05 V off. The measured values were interpolated or scaled from other doses, and the other elements and quantities are unchecked at this one. No measured shift was compared for Cs.", "limits": "There is no silicon channel, gate metal or fixed charge, and the layer was put at the interface by hand. The potentials have no explicit long-range electrostatics. PET-MAD's energies favour large dipoles more than r²SCAN's do, so it probably exaggerates differences between layers. The slab's free faces can set its gap. The melt's height is fixed by an assumed volume for each oxide, which the added thickness mostly repeats.", "note": "This is one small glass. Its step scatters from glass to glass by 0.6 to 1.2 V, depending on the layer, so only the mean of many is a prediction. A state's shares are as the DFT code divides it among the atoms, and another division would give other shares.", "zero_of_the_shifts": "The blank only adds HfO₂ to HfO₂, which should shift nothing, yet its vacuum step lies 0.21 ± 0.05 V from that of the stack with no layer, for an unknown cause. So the zero of these shifts is unsure by about that much, and those from the blank were mostly more negative than the measured ones.", "threshold_shift_of_all_cells_V": {"mean": -1.535, "standard_error": 0.116, "cells": 126, "mean_from_the_stack_with_no_layer": -1.317}, "r2SCAN": {"vacuum_step_hafnia_less_silica_eV": -0.463, "slab_gap_eV": 3.966, "highest_filled_state_shares": {"O": 0.94, "Si": 0.05, "Hf": 0.0, "Cs": 0.01}, "lowest_empty_state_shares": {"O": 0.54, "Si": 0.04, "Hf": 0.35, "Cs": 0.08}, "threshold_shift_V": -0.051, "largest_force_left_eV_per_angstrom": 0.088, "dopants": {"Cs": {"effective_coordination_number": 6.08, "oxygen_bond_angstrom": 3.218, "share_of_its_oxygens_on_Si": 0.62, "share_of_its_oxygens_on_Hf": 0.5}}, "Si_O_Si_bridges": 45, "oxygens_on_one_Si": 6, "O_O_bonds": 0}, "structure_from_the_learned_potentials": {"cell_angstrom": [10.5, 10.5, 29.0], "elements": "O O O Si O O Si O O Si Si Si O O Si Si O Si O Si O Si Si Si O O Si O Si O O O Si Si O O Si O O Si O O Si O O O O O O O O O O Si O Si Si O O Si O O O O O O O O Si O O O O Hf Hf O O O O O O O O Hf Hf O O Hf O O O Hf O O O O Hf Hf O O O O Hf O Hf O O O Hf O Hf Hf O O O O O Hf Hf Hf O O O Hf Hf O O Hf O Hf O O O Hf O Hf O O O O Hf O Hf O O Cs O Cs Cs Cs", "tags": "011011110011110001000010000011011101011110111101000011001110011110001010212112212221211212111111112222111222212212111221122122111222221121122211111111", "positions_angstrom": [[9.99, 1.163, 5.544], [5.368, 2.999, 10.985], [3.03, 1.285, 14.648], [6.334, 0.602, 7.334], [10.284, 8.504, 9.508], [7.342, 3.654, 12.663], [6.962, 2.869, 11.297], [0.756, 9.851, 11.422], [8.33, 4.993, 8.037], [7.31, 4.896, 9.301], [0.319, 1.89, 9.467], [4.67, 8.731, 10.12], [8.342, 9.486, 10.896], [0.132, 3.081, 10.528], [10.016, 8.405, 7.925], [2.273, 7.023, 7.154], [2.165, 5.665, 6.256], [8.187, 5.074, 12.986], [5.89, 4.426, 8.62], [10.462, 2.546, 6.334], [2.137, 4.033, 8.326], [7.879, 7.685, 6.111], [4.248, 3.972, 11.623], [8.198, 4.75, 6.42], [9.816, 9.944, 7.424], [5.176, 10.099, 6.782], [4.969, 8.501, 7.004], [7.59, 0.715, 6.316], [3.746, 1.56, 13.24], [6.855, 6.124, 10.228], [8.616, 7.689, 7.549], [3.565, 3.125, 12.816], [0.218, 4.504, 11.392], [9.901, 9.761, 10.46], [2.608, 6.528, 8.679], [7.794, 3.595, 10.116], [9.007, 10.452, 6.099], [1.11, 4.464, 12.673], [3.276, 4.603, 10.522], [7.12, 10.46, 10.336], [3.037, 0.633, 12.098], [3.49, 7.952, 6.56], [6.002, 6.375, 11.599], [8.74, 5.133, 14.441], [9.741, 0.731, 9.829], [5.364, 1.309, 13.432], [8.546, 9.016, 5.347], [9.254, 5.158, 11.731], [6.987, 0.029, 8.699], [0.841, 7.789, 7.204], [8.214, 6.169, 5.577], [1.482, 3.083, 5.973], [4.923, 7.54, 11.217], [6.037, 0.934, 14.888], [6.249, 7.796, 6.266], [5.566, 3.624, 7.222], [2.211, 5.172, 9.463], [7.16, 6.424, 12.735], [1.773, 1.128, 9.757], [2.477, 4.132, 6.741], [10.492, 2.224, 7.916], [7.327, 1.311, 11.183], [5.668, 9.861, 10.702], [3.137, 9.307, 10.26], [4.992, 5.266, 12.253], [5.664, 2.043, 7.534], [4.088, 3.887, 6.593], [4.992, 8.235, 8.593], [2.198, 0.013, 10.87], [6.736, 4.058, 6.173], [0.845, 5.521, 10.234], [9.41, 3.754, 5.99], [3.478, 0.366, 21.639], [8.886, 7.433, 19.371], [2.065, 5.623, 22.124], [6.82, 3.696, 18.054], [10.064, 2.236, 19.868], [8.686, 2.124, 23.603], [8.688, 9.12, 23.604], [9.244, 2.852, 17.561], [0.95, 0.374, 21.838], [6.201, 3.875, 21.839], [0.628, 9.124, 23.65], [1.053, 5.76, 18.358], [9.982, 0.373, 23.231], [4.512, 5.427, 18.988], [9.784, 5.505, 19.33], [2.066, 9.123, 22.124], [7.593, 9.252, 20.017], [8.687, 5.625, 23.606], [7.605, 7.725, 17.873], [9.082, 0.412, 19.575], [5.171, 8.262, 19.481], [1.336, 4.02, 17.505], [2.032, 5.775, 20.043], [2.141, 9.451, 16.439], [3.62, 7.121, 19.534], [7.468, 2.083, 16.979], [8.729, 7.368, 21.646], [3.436, 9.121, 23.597], [8.73, 0.368, 21.648], [0.628, 2.124, 23.652], [3.614, 0.208, 16.279], [10.394, 7.431, 17.82], [5.628, 4.007, 19.662], [6.202, 0.376, 21.838], [3.476, 3.87, 21.64], [0.948, 3.873, 21.836], [4.729, 7.373, 23.225], [0.133, 0.374, 18.052], [7.318, 9.124, 22.131], [2.064, 2.124, 22.123], [2.696, 1.356, 17.683], [5.876, 2.123, 23.652], [7.292, 5.33, 20.048], [10.051, 9.075, 19.669], [2.444, 7.205, 17.9], [4.729, 0.372, 23.224], [9.982, 3.872, 23.23], [0.949, 2.229, 18.363], [4.856, 2.207, 19.623], [0.951, 7.372, 21.838], [6.203, 7.375, 21.84], [8.662, 3.751, 19.434], [4.729, 3.873, 23.225], [5.876, 5.623, 23.653], [2.106, 1.995, 20.005], [6.418, 9.221, 18.392], [7.693, 0.394, 17.99], [7.316, 2.124, 22.13], [3.434, 2.121, 23.594], [3.436, 5.624, 23.595], [0.629, 5.622, 23.65], [9.982, 7.372, 23.23], [4.729, 10.336, 17.987], [1.153, 9.03, 18.146], [3.478, 7.369, 21.639], [7.519, 2.179, 20.071], [2.427, 9.225, 19.738], [8.727, 3.872, 21.648], [7.317, 5.624, 22.132], [5.876, 9.125, 23.652], [3.629, 0.746, 19.502], [5.514, 1.957, 16.092], [7.637, 1.167, 15.106], [0.093, 2.791, 14.655], [5.393, 10.004, 15.341], [8.454, 7.988, 15.074], [4.31, 4.578, 15.922], [1.993, 7.194, 12.768]]}, "structure_after_r2SCAN": {"cell_angstrom": [10.5, 10.5, 29.0], "elements": "O O O Si O O Si O O Si Si Si O O Si Si O Si O Si O Si Si Si O O Si O Si O O O Si Si O O Si O O Si O O Si O O O O O O O O O O Si O Si Si O O Si O O O O O O O O Si O O O O Hf Hf O O O O O O O O Hf Hf O O Hf O O O Hf O O O O Hf Hf O O O O Hf O Hf O O O Hf O Hf Hf O O O O O Hf Hf Hf O O O Hf Hf O O Hf O Hf O O O Hf O Hf O O O O Hf O Hf O O Cs O Cs Cs Cs", "tags": "011011110011110001000010000011011101011110111101000011001110011110001010212112212221211212111111112222111222212212111221122122111222221121122211111111", "positions_angstrom": [[9.99, 1.163, 5.544], [5.361, 2.986, 11.013], [2.734, 1.184, 14.588], [6.334, 0.602, 7.334], [10.239, 8.486, 9.506], [7.378, 3.647, 12.659], [6.956, 2.862, 11.301], [0.688, 9.808, 11.416], [8.33, 4.993, 8.037], [7.31, 4.896, 9.301], [0.281, 1.854, 9.461], [4.638, 8.714, 10.118], [8.284, 9.464, 10.895], [0.114, 3.049, 10.519], [10.016, 8.405, 7.925], [2.273, 7.023, 7.154], [2.165, 5.665, 6.256], [8.201, 5.096, 12.951], [5.89, 4.426, 8.62], [10.462, 2.546, 6.334], [2.137, 4.033, 8.326], [7.879, 7.685, 6.111], [4.226, 3.94, 11.647], [8.198, 4.75, 6.42], [9.816, 9.944, 7.424], [5.176, 10.099, 6.782], [4.969, 8.501, 7.004], [7.59, 0.715, 6.316], [3.542, 1.503, 13.231], [6.838, 6.117, 10.222], [8.616, 7.689, 7.549], [3.502, 3.086, 12.814], [0.203, 4.473, 11.385], [9.837, 9.736, 10.456], [2.608, 6.528, 8.679], [7.772, 3.576, 10.1], [9.007, 10.452, 6.099], [1.048, 4.386, 12.696], [3.281, 4.581, 10.523], [7.076, 10.456, 10.34], [2.905, 0.622, 12.032], [3.49, 7.952, 6.56], [5.976, 6.352, 11.591], [8.795, 5.182, 14.385], [9.686, 0.71, 9.826], [5.125, 1.141, 13.423], [8.546, 9.016, 5.347], [9.241, 5.158, 11.675], [6.987, 0.029, 8.699], [0.841, 7.789, 7.204], [8.214, 6.169, 5.577], [1.482, 3.083, 5.973], [4.906, 7.521, 11.204], [5.66, 0.633, 14.881], [6.249, 7.796, 6.266], [5.566, 3.624, 7.222], [2.221, 5.166, 9.47], [7.146, 6.412, 12.71], [1.711, 1.046, 9.692], [2.477, 4.132, 6.741], [10.492, 2.224, 7.916], [7.3, 1.296, 11.205], [5.613, 9.87, 10.684], [3.09, 9.254, 10.24], [4.976, 5.242, 12.258], [5.664, 2.043, 7.534], [4.088, 3.887, 6.593], [4.992, 8.235, 8.593], [2.118, -0.055, 10.822], [6.736, 4.058, 6.173], [0.858, 5.492, 10.248], [9.41, 3.754, 5.99], [2.988, 0.018, 21.588], [8.415, 7.11, 19.31], [1.576, 5.274, 22.073], [6.35, 3.365, 18.02], [9.595, 1.899, 19.832], [8.196, 1.776, 23.553], [8.198, 8.772, 23.554], [8.802, 2.513, 17.535], [0.46, 0.025, 21.788], [5.712, 3.526, 21.788], [0.138, 8.776, 23.6], [0.554, 5.439, 18.286], [9.492, 0.024, 23.18], [4.016, 5.073, 18.971], [9.296, 5.186, 19.271], [1.576, 8.774, 22.073], [7.121, 8.89, 19.967], [8.197, 5.276, 23.555], [7.126, 7.388, 17.807], [8.635, 0.066, 19.543], [4.688, 7.911, 19.423], [0.864, 3.7, 17.454], [1.514, 5.458, 19.975], [1.701, 9.203, 16.374], [3.128, 6.78, 19.483], [7.026, 1.737, 17.009], [8.24, 7.019, 21.596], [2.946, 8.772, 23.546], [8.24, 0.02, 21.597], [0.138, 1.775, 23.601], [3.186, -0.038, 16.22], [9.911, 7.128, 17.755], [5.154, 3.659, 19.628], [5.712, 0.027, 21.788], [2.987, 3.522, 21.59], [0.459, 3.524, 21.785], [4.24, 7.024, 23.175], [-0.308, 0.044, 18.003], [6.828, 8.776, 22.081], [1.574, 1.776, 22.072], [2.265, 1.106, 17.609], [5.386, 1.775, 23.601], [6.804, 4.979, 20.006], [9.604, 8.738, 19.624], [1.967, 6.868, 17.824], [4.239, 0.024, 23.173], [9.492, 3.524, 23.179], [0.479, 1.901, 18.321], [4.398, 1.843, 19.625], [0.461, 7.024, 21.787], [5.713, 7.026, 21.79], [8.197, 3.428, 19.41], [4.24, 3.524, 23.174], [5.386, 5.274, 23.602], [1.629, 1.63, 19.95], [5.946, 8.868, 18.351], [7.258, 0.021, 17.968], [6.826, 1.776, 22.08], [2.945, 1.773, 23.543], [2.947, 5.276, 23.545], [0.14, 5.273, 23.6], [9.492, 7.024, 23.179], [4.257, 10.003, 17.916], [0.706, 8.696, 18.079], [2.989, 7.02, 21.588], [7.048, 1.839, 20.007], [1.962, 8.877, 19.675], [8.237, 3.523, 21.597], [6.827, 5.275, 22.082], [5.386, 8.777, 23.601], [3.155, 0.411, 19.454], [5.098, 1.616, 16.099], [7.255, 0.837, 15.137], [-0.314, 2.569, 14.536], [4.938, 9.714, 15.224], [8.265, 7.964, 15.131], [3.65, 4.163, 16.01], [1.997, 7.093, 12.973]]}, "run_times": ["melt and quench of 2 cells with the learned potential PET-MAD, 64 runs (150 atoms): 2,106 to 4,467 s each on 4 vCPUs (AMD EPYC, Intel Xeon).", "r²SCAN relaxation, 127 runs (150 atoms): 109 to 1,030 s each on 16 vCPUs (AMD EPYC, Intel Xeon).", "HSE06 single point, 4 runs (150 atoms): 405 to 669 s each on 16 vCPUs (AMD EPYC, Intel Xeon)."]}